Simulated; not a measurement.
{"formula": "Ba3NF3", "space_group": "P2_1/m", "property": "point defect", "of": {"defect": "Eu on Ba's site", "site": ["Ba", "2e", 0.0831, 0.25, 0.3677]}, "method": {"name": "HSE06 supercell at one k-point, with the atoms held where r²SCAN left them after a search in PBEsol, and corrected for its size", "program": "VASP 6.6.1, with our DFT code for the band gap and the permittivities, and pydefect 0.10.1 for the correction", "known_error": "Levels of a 4f shell weren't checked against measurement, but in r²SCAN Eu's lay 1.1 and 2.9 eV nearer the valence band, in two crystals, than an empirical model of spectra puts them."}, "notes": ["VASP then ran HSE06 on four of the defect's structures and on the perfect cell, with the atoms held. Those are the states that were stable in r²SCAN or might become so, with any other spin that lay lowest in PBEsol but that neither of the two could hold, and the hybrid hasn't tested any other charge. The valence-band top is the perfect cell's highest level, moved by r²SCAN's step from its k-point to the true top, and the gap of 2.3 eV is HSE06's by our DFT code.", "Each charge's spin was set by Hund's rule. Only the nearest neighbours are listed, so longer bonds may be left out.", "The remaining notes are on the crystal's structure and ground state.", "The gap in r²SCAN is typically 20 to 30% too narrow, by our tests."], "caution": "Some of these results are doubtful; see the notes after them.", "values": {"host_band_gap_eV": 2.27, "stable_charges": null, "transition_levels": [{"charges": "+2/+1", "above_valence_band_eV": null, "below_conduction_band_eV": null}, {"charges": "+1/0", "above_valence_band_eV": 1.38, "below_conduction_band_eV": 0.89}]}, "structure": {"cell": {"a": 7.602, "b": 4.052, "c": 10.602, "beta": 102.14}, "sites": [["Ba", "2e", 0.0831, 0.25, 0.3677], ["Ba", "2e", 0.2247, 0.25, 0.9244], ["Ba", "2e", 0.5933, 0.25, 0.3453], ["N", "2e", 0.1675, 0.25, 0.657], ["F", "2e", 0.0103, 0.25, 0.108], ["F", "2e", 0.5544, 0.25, 0.0977], ["F", "2e", 0.6478, 0.25, 0.6053]], "relaxed_in": "r²SCAN", "starting_structure": "a calculated one from the Alexandria database"}, "ground_state": {"method": "r²SCAN", "program": "our DFT code", "energy_above_hull_meV_per_atom": 41, "magnetic_order": "none"}, "notes_on_the_results": {"notes": ["Charges from +3 to −1 were calculated, in a supercell of 56 atoms whose images lie 11.1 Å apart. There, at one mean-value k-point, away from Γ, VASP relaxed 20 defect structures with PBEsol, and then, with r²SCAN, the best at each charge that the defect held. A relaxation stops, often at its first step in the second functional, once it is predicted to gain under 4 meV more in the first or 8 meV in the second, and that gain is counted. One that runs out of steps may have up to 50 meV left. The size correction (after Kumagai and Oba) uses a static permittivity of 14 to 37 by axis. Of two sites it is on the one that is lowest at a charge of +1, by 0.76 eV in PBEsol. Its other charges were started only there, and on another site its levels may differ.", "A carrier is widely spread in the hybrid. In so small a cell its exchange with itself and the size correction then make its level too deep, so that isn't settled.", "As the Fermi level rises through the gap, the defect's charge seems to go from +2 to +1, then 0. (+2/+1) isn't settled, and came out 0.11 eV above the valence-band top and 2.17 eV below the conduction-band bottom. (+1/0) lies 1.38 eV above the valence-band top and 0.89 eV below the conduction-band bottom. No negative state was found to be stable in the gap.", "Counting from the valence-band top, the study from r²SCAN's energies, in the same gap, has (+2/+1) at 0.31 eV; (+1/0) at 1.34 eV.", "At a charge of +1, with six unpaired electrons and 97% of the atoms' spin on one Eu, it has 3 N at 2.37 Å and 3 F at 2.55 to 3.00 Å, where Ba had 3 F at 2.69 to 2.85 Å and 3 N at 2.76 to 3.00 Å, and lies 0.3 Å off the site. At a charge of 0, with seven unpaired electrons and 98% of the atoms' spin on one Eu, it has 3 N at 2.50 Å and 3 F at 2.62 to 3.01 Å, where Ba had 3 F at 2.69 to 2.85 Å and 3 N at 2.76 to 3.00 Å. At a charge of +2, with five unpaired electrons and 87% of the atoms' spin on one Eu, it has 3 N at 2.32 to 2.39 Å and 3 F at 2.53 to 3.00 Å, where Ba had 3 F at 2.69 to 2.85 Å and 3 N at 2.76 to 3.00 Å, and lies 0.3 Å off the site.", "In HSE06 some of the charge is in a band at a charge of −1, so that state is left out.", "At a charge of +2, HSE06 leaves a force of 0.9 eV/Å, net of any in the perfect cell, on an atom, so that state might gain up to some tenths of an eV by relaxing. At a charge of +2 a carrier has a wide orbital, which in so small a cell gains up to 0.10 eV too much by exchange with itself, so it may be bound that much less.", "It didn't settle on every site, so a lower one may have been missed. Where Eu has a partly filled d or f shell, its levels are less sure, since its structures and spins come from semilocal functionals, and a hybrid too can misplace such a shell. Spin–orbit coupling is left out, though it is strong in the f shell of Eu. That near the valence-band top, and at so high a charge, (+2/+1) may not lie in the gap at all, given the error of the correction for the cell's size."]}, "run_times": {"this_property": ["Our DFT code, r²SCAN single point (14 atoms, 30 k-points): 10 s on 4 vCPUs (Intel Xeon).", "Our DFT code, HSE06 single point with band energies (14 atoms, 30 k-points, bands at 5 k-points): 84 s on 16 vCPUs (AMD EPYC).", "Our DFT code, r²SCAN single point with band energies (14 atoms, 70 k-points, bands at 4 k-points): 17 s on 4 vCPUs (Intel Xeon).", "Our DFT code, r²SCAN DFPT Γ-point phonons, permittivity and Born charges with their ground state (14 atoms, 48 k-points, further k-points of its own for the field's response): 52 s on 16 vCPUs (AMD EPYC).", "pydefect, finite-size charge corrections, 22 runs: 2 to 3 s each on 4 vCPUs, summing to 60 s.", "Its runs, timed or not, include those on the perfect crystal, and the semilocal search for the defect's structures."]}}